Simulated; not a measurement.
{"formula": "Ca5Y3Mn3Ti5O24", "space_group": "P1", "property": "orbital make-up of the electronic states", "method": {"name": "r²SCAN+U (U = 1.7 eV on Mn and 1.4 eV on Ti), with Löwdin's projections of the states", "program": "our DFT code", "known_error": "In our tests on eleven compounds of Cr to Ni, VASP's U, which acts on other orbitals than our DFT code's, gave the d states 1 to 9 points more of the valence edge, in one made the lowest empty state another band's, and moved the d states' centre up by up to 0.4 eV and the anion's p down by up to 0.6 in the five where those were compared, while another choice of orbitals often changes a share by 10 to 60% of itself."}, "notes": ["Our DFT code projects the states on free atoms' orbitals, made orthogonal by Löwdin's method, and our own script averages over energy, so counts and shares are approximate.", "A shell's centre is the mean energy of the middle 80% of its filled states, over all its element's atoms, and its marks are the means around their 10% and 90% points. Its count includes its share of the bonds, so a formally empty shell has one too.", "What a shell has below the lowest energy that is counted, as in the 2s bands of N, O and F, is left out, so its count can be short.", "Energies are from the valence-band top, and states are counted down to −12 eV. A shell may have gaps between its marks, so its centre is a mean and needn't be a level. Weight in a distant band can pull a mark far out, and the centre too.", "The U lowers the filled states of the shell that it acts on and raises the empty ones, so these figures depend on its size.", "The shares of the highest filled and the lowest empty state are means over any states that are degenerate with them. Those within 0.3 eV can differ, since a flatter band nearby can outweigh that state.", "The rest of the states lies in shells that aren't named, such as most elements' outer s, or in no orbital, as between the atoms. Most metals' empty p shells aren't projected on, so their neighbours' counts and shares take in part of that weight.", "The empty d shell of Ca is projected on for the shares, and not for the counts.", "The d shells of Ca and Y are wide enough to take in part of the neighbours' states, so their weight in the filled states can be too high.", "The remaining notes are on the crystal's structure and ground state.", "In our tests on oxides, the gap in r²SCAN with a U missed measured ones by 0.5 eV on average, and was about as often too wide as too narrow.", "r²SCAN+U can choose the wrong magnetic order, or give one to a crystal that really has none."], "caution": "The crystal's structure or ground state is in some doubt; see the notes after the results.", "structure": {"cell": {"a": 5.338, "b": 5.558, "c": 15.143, "alpha": 90.11, "beta": 90.16, "gamma": 90.49}, "sites": [["Ca", "1a", 0, 0, 0], ["Ca", "1a", -0.008, 0.9932, 0.4957], ["Ca", "1a", 0.472, 0.4981, 0.4964], ["Ca", "1a", 0.4905, 0.3997, 0.7446], ["Ca", "1a", 0.9737, 0.8977, 0.7438], ["Y", "1a", 0.471, 0.5107, 0.0009], ["Y", "1a", 0.5006, 0.3722, 0.2461], ["Y", "1a", 0.9655, 0.8727, 0.2466], ["Mn", "1a", 0.4761, 0.938, 0.372], ["Mn", "1a", 0.4827, 0.9428, 0.1223], ["Mn", "1a", 0.9875, 0.4383, 0.1215], ["Ti", "1a", 0.4898, 0.9593, 0.8725], ["Ti", "1a", 0.4823, 0.9516, 0.6191], ["Ti", "1a", 0.9772, 0.4537, 0.8719], ["Ti", "1a", 0.9912, 0.4386, 0.3724], ["Ti", "1a", 0.9786, 0.4494, 0.6207], ["O", "1a", 0.063, 0.4648, 0.7474], ["O", "1a", 0.0914, 0.473, 0.2461], ["O", "1a", 0.1711, 0.7448, 0.3921], ["O", "1a", 0.1897, 0.7325, 0.601], ["O", "1a", 0.1969, 0.7276, 0.8971], ["O", "1a", 0.1999, 0.7492, 0.0975], ["O", "1a", 0.275, 0.2327, 0.6009], ["O", "1a", 0.2815, 0.2615, 0.3918], ["O", "1a", 0.2855, 0.2596, 0.0987], ["O", "1a", 0.29, 0.2404, 0.8976], ["O", "1a", 0.3787, 0.971, 0.2501], ["O", "1a", 0.4033, 0.9647, 0.7476], ["O", "1a", 0.5626, 0.9176, 0.4958], ["O", "1a", 0.5778, 0.9112, 0.9943], ["O", "1a", 0.6931, 0.6528, 0.6422], ["O", "1a", 0.6917, 0.6459, 0.8513], ["O", "1a", 0.695, 0.6258, 0.1464], ["O", "1a", 0.6966, 0.6308, 0.3395], ["O", "1a", 0.7731, 0.1528, 0.6424], ["O", "1a", 0.7744, 0.1283, 0.1514], ["O", "1a", 0.7834, 0.1473, 0.8491], ["O", "1a", 0.7853, 0.1434, 0.3438], ["O", "1a", 0.8843, 0.4148, 0.9953], ["O", "1a", 0.8982, 0.4177, 0.4968]], "relaxed_in": "r²SCAN+U (U = 1.7 eV on Mn and 1.4 eV on Ti)", "starting_structure": "a calculated one from the Materials Project"}, "values": {"filled_shells": {"Y 4d": {"electrons_per_atom": 1.2, "centre_eV": -4.37, "lower_mark_eV": -6.1, "upper_mark_eV": -2.5}, "Mn 3d": {"electrons_per_atom": 4.9, "centre_eV": -4.2, "lower_mark_eV": -6.3, "upper_mark_eV": -1.3}, "Ti 3d": {"electrons_per_atom": 1.9, "centre_eV": -4.89, "lower_mark_eV": -5.9, "upper_mark_eV": -3.1}, "O 2p": {"electrons_per_atom": 5.1, "centre_eV": -3.88, "lower_mark_eV": -5.8, "upper_mark_eV": -2.3}}, "shares_within_0.3_eV_of_the_valence_band_top_percent": {"O 2p": 47, "Mn 3d": 44, "Ti 3d": 3, "Y 4d": 1, "the rest": 5}, "shares_within_0.3_eV_of_the_conduction_band_bottom_percent": {"Mn 3d": 51, "O 2p": 31, "Ti 3d": 9, "Y 4d": 1, "the rest": 8}, "shares_of_the_highest_filled_state_percent": {"O 2p": 49, "Mn 3d": 43, "Ti 3d": 2, "Y 4d": 1, "the rest": 5}, "shares_of_the_lowest_empty_state_percent": {"Mn 3d": 51, "O 2p": 25, "Ti 3d": 15, "Y 4d": 1, "the rest": 8}, "other_spins_edge_below_the_valence_band_top_eV": 1.91, "other_spins_edge_above_the_conduction_band_bottom_eV": 0.48, "top_and_bottom_have_opposite_spins": false}, "ground_state": {"method": "r²SCAN+U", "program": "our DFT code", "energy_above_hull_meV_per_atom": 15, "magnetic_order": "ferromagnetic", "kind_of_order_is_decided_in_this_method": false}, "notes_on_the_results": {"notes": ["The remaining notes are on the crystal's structure and ground state.", "The magnetic order is undecided, since the lowest states are too close to rank with confidence.", "The electrons with a U may settle in several states, and this is the lowest that a search found in this cell."]}, "run_times": {"this_property": ["Our DFT code, r²SCAN+U single point with density of states, 2 runs (40 atoms, 108 k-points, 440-point k-mesh for the density of states, spin-polarised): 15 to 19 min each on 16 vCPUs (AMD EPYC).", "Of these, the runs added for the analysis of the shells (methods run: r²SCAN+U) used 4.0 vCPU-hours.", "Of these, the runs added for the analysis of the band edges (methods run: r²SCAN+U) used 5.0 vCPU-hours.", "A calculation may also rest on runs that weren't added for it."]}}